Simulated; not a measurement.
{"formula": "AgAl3As2Te2", "space_group": "P-4m2", "property": "point defect", "of": {"defect": "Ag vacancy"}, "method": {"name": "r²SCAN+rVV10 supercell at one k-point, searched from several starting structures in PBEsol, corrected for its size, and set against HSE06's band edges", "program": "VASP 6.6.1, with our DFT code for the band edges and the permittivity, and pydefect 0.10.1 for the correction"}, "notes": ["Charges from +1 to −1 were calculated, in a supercell of 64 atoms whose images lie 11.7 Å apart. There, at one mean-value k-point, away from Γ, VASP relaxed six defect structures with PBEsol, and then, with r²SCAN+rVV10, the best at each charge that the defect held. A relaxation stops, often at its first step in the second functional, once it is predicted to gain under 4 meV more in the first or 8 meV in the second, and that gain is counted. One that runs out of steps may have up to 50 meV left. The size correction (after Kumagai and Oba) uses a static permittivity of 9.8.", "The remaining notes are on the crystal's structure and ground state.", "r²SCAN+rVV10 puts Cu's and Ag's filled d levels too high, so such a compound's gap is typically 0.6 to 1.1 eV too narrow, and can close."], "caution": "Some of these results are doubtful; see the notes after them.", "values": {"host_band_gap_eV": 1.53, "stable_charges": [0, -1], "transition_levels": [{"charges": "0/-1", "above_valence_band_eV": 0.09, "below_conduction_band_eV": 1.44, "kind": "shallow acceptor"}], "formation_energy_with_fermi_level_at_valence_band_top_eV": {"0": 0.18, "-1": 0.28}, "formation_energy_with_fermi_level_in_mid_gap_eV": -0.49, "growth_for_these_energies": {"favours_the_defect": "most", "chemical_potentials_from_elements_at_0_K_eV": {"Ag": -0.24}, "in_equilibrium_with": ["the phases into which the crystal would decompose, in its place", "elemental As", "solid AlAs from the Materials Project", "solid AgAlTe₂ from the Materials Project", "solid Al₂Te₃ from the Materials Project"]}, "opposite_growth": {"chemical_potentials_from_elements_at_0_K_eV": {"Ag": 0.0}, "in_equilibrium_with": ["the phases into which the crystal would decompose, in its place", "elemental Ag"], "adds_to_formation_energy_eV": 0.24}}, "structure": {"cell": {"a": 4.123, "c": 12.369}, "sites": [["Ag", "1a", 0, 0, 0], ["Al", "1d", 0, 0, 0.5], ["Al", "2f", 0.5, 0.5, 0.2775], ["As", "2g", 0, 0.5, 0.3886], ["Te", "2g", 0, 0.5, 0.8522]], "relaxed_in": "r²SCAN+rVV10", "starting_structure": "a calculated one, made by putting other elements into a structure from the Materials Project or the Crystallography Open Database and relaxing it with the learned potential PET-OMat"}, "ground_state": {"method": "r²SCAN+rVV10", "program": "our DFT code", "energy_above_hull_meV_per_atom": 32, "magnetic_order": "none"}, "notes_on_the_results": {"notes": ["Aligned by the mean electrostatic potential, HSE06's valence-band top lies 0.30 eV below r²SCAN+rVV10's, and its conduction-band bottom 0.13 eV above r²SCAN+rVV10's, whose gap is 1.10 eV with the supercell's settings. These values leave out spin–orbit coupling, which narrows the ground state's gap by 0.03 eV. Unless it is said below, a deep level stays put while those edges move, so its depth changes by that edge's shift.", "The level (0/−1) is shallow: no deeper state of its hole was found by a search that began in PBEsol, and a hydrogen-like model with a calculated band mass of 0.67 free-electron masses binds it by roughly 0.094 eV.", "At a charge of −1, its 4 nearest Te (at first 2.76 Å away) move about 0.2 Å inwards.", "These energies put the crystal 32 meV per atom above its competing phases of other formulas, so it is taken as level with them, which narrows the chemical potentials' range or fixes them.", "With the Fermi level less than 1.26 eV below the conduction-band bottom its energy is below zero, so it would form until it had pushed the Fermi level back."], "on_the_method": {"known_error": "This sort of defect wasn't checked systematically, but donors' levels deeper than 0.1 eV were 0.4 eV from measured ones on average, and anion vacancies' 0.6 eV; formation energies were 0.5 eV off for Schottky and Frenkel pairs, nearly all in halides, and a like calculation of neutral oxygen vacancies was 0.8 eV off."}}, "run_times": {"this_property": ["Our DFT code, r²SCAN single point, 2 runs (8 atoms): 10 s (50 k-points) and 10 s (243 k-points) on 4 vCPUs.", "Our DFT code, r²SCAN single point with band energies, 2 runs (8 atoms, 50 k-points): 9 s (bands at 10 k-points) and 12 s (bands at 42 k-points) on 4 vCPUs (AMD EPYC).", "Our DFT code, HSE06 single point with band energies (8 atoms, 147 k-points, bands at 3 k-points): 1.8 min on 16 vCPUs (AMD EPYC).", "Our DFT code, r²SCAN single point with band energies (8 atoms, 147 k-points, bands at 4 k-points): 8 s on 4 vCPUs (AMD EPYC).", "Our DFT code, r²SCAN DFPT Γ-point phonons, permittivity and Born charges with their ground state (8 atoms, 128 k-points, 432-point k-mesh for the density and further k-points of its own for the field's response): 54 s on 16 vCPUs (AMD EPYC).", "pydefect, finite-size charge corrections, 5 runs: 2 s each on 4 vCPUs (AMD EPYC), summing to 10 s.", "Its runs, timed or not, include those on the perfect crystal, and any on an element, but not those behind its hull of competing phases."]}}